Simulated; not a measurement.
{"formula": "SrCa4P8", "space_group": "C2/m", "property": "point defect", "of": {"defect": "Se on P's site", "site": ["P", "8j", 0.2221, 0.3453, 0.7332]}, "method": {"name": "r²SCAN supercell at one k-point, searched from several starting structures in PBEsol, corrected for its size, and set against HSE06's band edges", "program": "VASP 6.6.1, with our DFT code for the band edges and the permittivity, and pydefect 0.10.1 for the correction"}, "notes": ["Only the nearest neighbours are listed, so longer bonds may be left out.", "The remaining notes are on the crystal's structure and ground state.", "The gap in r²SCAN is typically 20 to 30% too narrow, by our tests."], "caution": "Some of these results are doubtful; see the notes after them.", "structure": {"cell": {"a": 6.993, "b": 11.929, "c": 7.545, "beta": 107.18}, "sites": [["Sr", "2a", 0, 0, 0], ["Ca", "4g", 0, 0.3262, 0], ["Ca", "4h", 0, 0.1645, 0.5], ["P", "4i", 0.2805, 0, 0.7425], ["P", "4i", 0.4486, 0, 0.3386], ["P", "8j", 0.2221, 0.3453, 0.7332]], "relaxed_in": "r²SCAN", "starting_structure": "a calculated one, made by putting other elements into a structure from the Materials Project or the Crystallography Open Database and relaxing it with the learned potential PET-OMat"}, "values": {"host_band_gap_eV": 1.87, "stable_charges": null, "transition_levels": [{"charges": "+1/0", "above_valence_band_eV": null, "below_conduction_band_eV": null}, {"charges": "0/-1", "above_valence_band_eV": null, "below_conduction_band_eV": null}], "formation_energy_with_fermi_level_at_valence_band_top_eV": {"+1": 0.34, "0": null, "-1": 3.08}, "formation_energy_with_fermi_level_in_mid_gap_eV": null, "growth_for_these_energies": {"favours_the_defect": "most", "chemical_potentials_from_elements_at_0_K_eV": {"Se": -2.45, "P": -0.28}, "in_equilibrium_with": ["the phases into which the crystal would decompose, in its place", "solid SrP₂ from the Materials Project", "solid Sr₃P₄ from the Materials Project", "solid SrSe from the Materials Project"]}, "unpaired_electrons": {"+1": 0, "0": 1, "-1": 0}}, "ground_state": {"method": "r²SCAN", "program": "our DFT code", "energy_above_hull_meV_per_atom": 7, "magnetic_order": "none"}, "notes_on_the_results": {"notes": ["Charges from +1 to −1 were calculated, in a supercell of 52 atoms whose images lie 11.0 Å apart. There, at one mean-value k-point, away from Γ, VASP relaxed 13 defect structures with PBEsol, and then, with r²SCAN, the best at each charge that the defect held. A relaxation stops, often at its first step in the second functional, once it is predicted to gain under 4 meV more in the first or 8 meV in the second, and that gain is counted. One that runs out of steps may have up to 50 meV left. The size correction (after Kumagai and Oba) uses a static permittivity of 14.0 to 15.9 by axis. Of three sites it is on the one that is lowest at a charge of +1, by 0.04 and 2.52 eV in PBEsol. Its other charges were started only there, and on another site its levels may differ.", "Aligned by the mean electrostatic potential, HSE06's valence-band top lies 0.32 eV below r²SCAN's, and its conduction-band bottom 0.15 eV above r²SCAN's, whose gap is 1.40 eV with the supercell's settings. Unless it is said below, a deep level stays put while those edges move, so its depth changes by that edge's shift.", "The charges' crossing (+1/−1) lies 1.37 eV above the valence-band top.", "At a charge of +1, it has 1 P at 2.44 Å and 2 Ca at 2.95 Å, where P had 1 P at 2.18 Å and 2 Ca at 2.89 to 2.92 Å. At a charge of −1, it has 4 Ca at 2.85 to 2.91 Å and 1 Sr at 2.95 Å, where P had 1 P at 2.18 Å, 3 Ca at 2.89 to 2.98 Å and 1 Sr at 2.99 Å (of which 1 P is now 3.81 Å away), and lies 0.3 Å off the site, and one P atom has moved 1.3 Å away from the defect's site. At a charge of 0 the defect has the localised electron. 29% of its orbital is on one P, with 23% on one Se and 17% in all on two more P nearby. The first P's 3 bonds to P, of 2.11 to 2.31 Å, change by between −0.02 and +0.02 Å, and its bond to Se, of 2.44 Å, lengthens by 0.50 Å.", "These energies put the crystal 7 meV per atom above its competing phases of other formulas, which is within the functional's error, so it is taken as level with them, which narrows the chemical potentials' range or fixes them.", "The following capture's numbers are only for information, and aren't settled, since the energy of one of its two charges isn't. At a charge of 0 the defect can capture a hole from the valence-band top, which frees 1.22 eV. The atoms then move, by 4.3 amu^½ Å in mass-weighted distance, and give 0.46 eV to phonons, so the emission peaks at 0.76 eV. Of that relaxation, 0.07 eV is the correction for the cell's size, mostly for the ions' polarisation beyond it. The motion and its forces are only those within the cell. By the forces that set off that motion, the phonons' mean energy is 23 meV, and so the Huang–Rhys factor is 20. That makes the band 0.24 eV wide at half its height in the cold, and 0.38 eV at 300 K. The two states' parabolas cross 0.31 eV up, which is the classical barrier to capture without light. Any error in HSE06's gap passes into these energies.", "At a charge of 0 the electron is loosely trapped. In our tests such ones came out up to 1.1 eV deeper than in HSE06, so that charge's energy and levels aren't settled. That charge may be the lowest in mid-gap, so the energy there isn't settled.", "These numbers aren't settled, and are only for information. The charges that came out stable are +1, 0 and −1. With the Fermi level at the valence-band top, the formation energy came out at 1.56 eV at a charge of 0. A localised carrier's energy is from an orbital of the distorted cell without it, and moves with its band edge from r²SCAN to HSE06. Counted from the valence-band top, the runs put the level (+1/0) at 1.22 eV and the level (0/−1) at 1.51 eV. In mid-gap the formation energy came out at 1.28 eV."], "on_the_method": {"known_error": "Twenty donors' levels were 0.15 eV from measured ones on average, but the seven deeper than 0.1 eV were 0.4 off and the worst 1.4; formation energies were 0.5 eV off for Schottky and Frenkel pairs, nearly all in halides, and a like calculation of neutral oxygen vacancies was 0.8 eV off."}}, "run_times": {"this_property": ["Our DFT code, r²SCAN single point (13 atoms, 32 k-points): 6 s on 4 vCPUs (AMD EPYC).", "Our DFT code, HSE06 single point with band energies (13 atoms, 63 k-points, bands at 6 k-points): 4.2 min on 16 vCPUs (AMD EPYC).", "Our DFT code, r²SCAN single point with band energies (13 atoms, 63 k-points, bands at 4 k-points): 9 s on 4 vCPUs (AMD EPYC).", "Our DFT code, r²SCAN DFPT Γ-point phonons, permittivity and Born charges with their ground state (13 atoms, 84 k-points, further k-points of its own for the field's response): 66 s on 16 vCPUs (AMD EPYC).", "pydefect, finite-size charge corrections, 27 runs: 2 to 4 s each on 4 vCPUs (AMD EPYC), summing to 75 s.", "Its runs, timed or not, include those on the perfect crystal, and any on an element, but not those behind its hull of competing phases."]}}